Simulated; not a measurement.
{"formula": "Tl2Pb2Se3", "space_group": "C2/m", "property": "effective masses", "method": {"name": "r²SCAN+rVV10 without spin–orbit coupling or phonons, as the bare bands' conductivity masses, averaged over each edge's carriers at 300 K", "program": "The DFT code and BoltzTraP2 26.3.1", "known_error": "Without spin–orbit coupling, masses in compounds of Tl, Pb, Bi, Po or At can be far off, and in our tests on two lead chalcogenides were about four times the measured ones or more."}, "notes": ["A carrier's mass is the harmonic mean over directions.", "The distance to the next band is the least at one k-point, among the states within 0.1 eV of the edge.", "Spin–orbit coupling on its heavy atoms can change the masses markedly.", "Coordinates of k are in the reciprocal axes of the conventional cell.", "The remaining notes are on the crystal's structure and ground state.", "The ground state's two gaps alone don't show whether spin–orbit coupling has inverted the bands.", "Without spin–orbit coupling, the gap in r²SCAN+rVV10 of a compound of Pb, Bi or Po can be far wider than the real one, as it is in PbTe and Bi₂Te₃.", "With spin–orbit coupling a gap in r²SCAN+rVV10 is usually too narrow, unless the bands are inverted, so it needn't be nearer the real one than the gap without."], "caution": "Some of these results are doubtful; see the notes after them.", "values": {"electron_mass_mₑ": 0.18, "electron_masses_by_direction_mₑ": {"at 3° from [10−1]": 0.15, "at 28° from the normal to the ab plane": 0.18, "along b": 0.23}, "electron_density_of_states_mass_mₑ": 0.36, "effective_density_of_conduction_states_at_300_K_per_cm3": 5.3e+18, "conduction_bottom_at": "zone-boundary point k = (0.5, 0.5, −0.5)", "distance_to_the_next_conduction_band_eV": 1.22, "hole_mass_mₑ": 0.23, "hole_masses_by_direction_mₑ": {"along b": 0.17, "at 2° from [101]": 0.24, "at 20° from c": 0.36}, "hole_density_of_states_mass_mₑ": 0.22, "effective_density_of_valence_states_at_300_K_per_cm3": 2.6e+18, "valence_top_at": "zone-boundary point k = (1, 0, 0)", "distance_to_the_next_valence_band_eV": 0.78}, "structure": {"cell": {"a": 14.459, "b": 4.318, "c": 6.818, "beta": 93.45}, "sites": [["Tl", "4i", 0.109, 0, 0.4049], ["Pb", "4i", 0.3685, 0, 0.1351], ["Se", "2a", 0, 0, 0], ["Se", "4i", 0.2746, 0, 0.7646]], "relaxed_in": "r²SCAN+rVV10", "starting_structure": "a calculated one from the Alexandria database"}, "ground_state": {"method": "r²SCAN+rVV10", "program": "dft", "energy_above_hull_meV_per_atom": 32, "magnetic_order": "none"}, "notes_on_the_results": {"notes": ["Spin–orbit coupling may invert these bands, which would make these masses false."]}, "run_times": {"this_property": ["r²SCAN+rVV10 single point with band energies, 5 runs (7 atoms, 135 k-points): from 5 s (bands at 258 k-points) to 9 s (bands at 303 k-points) on 16 vCPUs (AMD EPYC), summing to 34 s.", "r²SCAN+rVV10 single point with band energies (7 atoms, 135 k-points, bands at 7 k-points): 16 s on 4 vCPUs (Intel Xeon).", "BoltzTraP2, band interpolation and Boltzmann transport (7 atoms, 2 bands, 600 irreducible k-points): 28 s on 4 vCPUs (AMD EPYC).", "Together these used 12 vCPU-minutes."]}}